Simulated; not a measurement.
{"film": "amorphous GeO₂", "guest": "Rh", "charge": "+1", "method": "Plane-wave PAW DFT in our DFT code, at Γ, in fixed periodic cells with one added atom of the guest. Many starts were proposed by a learned potential, and r²SCAN found every structure here, with a cutoff of 330 eV, coarse grids and a held total spin. Energies are single points at those structures, with a free spin and the program's search for lower electronic states, in r²SCAN, r²SCAN+rVV10 and PBEsol at 570 eV, and in HSE06 and DD-PBE0 at 510 eV. (The cutoffs are smooth, and the program's warnings quote their upper ends, 10% higher.) Another method may prefer another site, spin or path than r²SCAN's. DD-PBE0 is PBE0 with 1/ε∞ of exact exchange, here 0.4. A full shell with a wide gap was tested for a magnetic state only in r²SCAN. There is no spin–orbit coupling, and no thermal or zero-point term. A cell's highest filled and lowest empty Kohn–Sham levels are given where they lie at the guest, shifted for its images, which can put them outside the gap.", "cells": "The film is modelled by 6 periodic cells, with no surface, which were chosen from 11 for a low energy and a wide gap. First the learned potential PET-MAD-S 1.6 quenched them from the melt at a median rate of about 60 K/ps, with springs to keep hot anions from pairing. r²SCAN, in an earlier build of our DFT code, then aged each by keeping whichever of over 100 local disturbances lowered it, and r²SCAN+rVV10 relaxed it to zero stress. This record uses 2 of them.", "check_against_measurements": "This film and charge haven't been checked. In the method's main check, which it missed, singly charged ions' barriers in SiO₂ and As₂Se₃ were about a quarter too low. Six looser comparisons were from 56% too low to 31% too high, and four disputed or doubtful measurements were missed by factors of 2 to 9.", "known_errors": "Cells' barriers scatter by a median 21% of their mean. A missed chain leaves a barrier too high, and a missed site too low. Searched twice as hard from another seed, 11 barriers under 2.8 eV moved by a mean of 7% (37% at worst). Higher ones are usually too high: 11 moved by a mean of 12% (39% at worst), mostly downwards. The RPA, at r²SCAN's structures, differed from 113 full shells' barriers by a mean of 4%, and VASP's r²SCAN from 14 barriers by 1%. In cells four times as large, 9 barriers at charge +1 moved by a mean of 1.4%, and 3 other saddles weren't found again. Real films have rarer and deeper traps, and other defects, than a few small cells do.", "film_alone": {"atoms_in_a_cell": {"Ge": 36, "O": 72}, "density_g_per_cm3": 3.45, "r²SCAN_permittivity_at_Γ_as_a_median_of_three_cells": {"static": 5.12, "optical": 2.5}, "gap_at_Γ_eV": {"r²SCAN": 4.08, "r²SCAN+rVV10": 4.04, "PBEsol": 3.39, "HSE06": 5.33, "DD-PBE0": 7.73}}, "definitions": "A cell's barrier is the highest top on the lowest chain of hops found that takes the guest from its lowest site to a site at least 10 Å away, and counts from the lowest site. The search, in r²SCAN, pulled the guest from the low sites in many directions, ran elastic bands between some of them, converged the saddles that mattered, and relaxed to both sides of each. The other methods were run only at the first site and r²SCAN's one or two highest tops, so they can miss their own highest. It's that atom's own barrier, with no field and no other defect. The charge is the whole cell's, and the barrier has no correction for its images. The film's strain energy is that of its atoms as they stand, with the guest taken away, over the untouched film. Its lasting change compares the last site with the first, each emptied and relaxed. Two of the film's atoms count as bonded up to 0.33 Å over their covalent radii's sum, unless both are Si, Ge, B or P and they share two or more N, O or C neighbours. A bond is listed as broken or made only if their distance also changes by over 0.5 Å, and a metal's contacts with metals, Si or Ge aren't listed.", "this_charge's_mean_energy_over_the_stablest_at_mid-gap_eV": {"r²SCAN": 0.0, "HSE06": 0.0}, "mean_barrier_eV": {"r²SCAN": 1.4, "r²SCAN+rVV10": 1.44, "PBEsol": 1.68, "HSE06": 1.24, "DD-PBE0": 1.21}, "methods_spread_percent_of_r²SCAN's": 34, "methods_agree_on_the_cells'_order": true, "rates": {"about": "log₁₀ of the rate a second of such a move, from each method's mean barrier, with an assumed prefactor of 10¹³ a second, no field, and the film and the charge unchanged. An error of 0.2 eV is 1.5 powers of ten at 400 °C.", "100 °C": {"r²SCAN": -5.9, "r²SCAN+rVV10": -6.4, "PBEsol": -9.7, "HSE06": -3.7, "DD-PBE0": -3.3, "r²SCAN's_slowest_and_fastest_cells": [-14.6, 2.7]}, "400 °C": {"r²SCAN": 2.5, "r²SCAN+rVV10": 2.2, "PBEsol": 0.4, "HSE06": 3.7, "DD-PBE0": 3.9, "r²SCAN's_slowest_and_fastest_cells": [-2.3, 7.3]}}, "by_cell": {"cell 1": {"search": "10 paths that a learned potential proposed, 713 pulls and 76 bands met 192 sites and 64 converged saddles, in 25,235 force calls, of which the last 7,537 gained little or nothing.", "barrier_eV": {"r²SCAN": 2.04, "r²SCAN+rVV10": 2.08, "PBEsol": 2.48, "HSE06": 1.82, "DD-PBE0": 1.72}, "r²SCAN": {"lowest_site": {"film's_bonds_changed": "none", "neighbours_Å": "O 1.99, O 2.04, O 2.11, O 2.12, Ge 2.33, O 2.52", "guest's_Bader_charge_e": 0.74, "cell's_moment_μB": 0, "highest_filled_level": {"over_the_film's_valence_edge_eV": 1.1, "share_on_the_guest": 0.73}, "film's_strain_energy_eV": 2.31, "atoms_within_3.6_Å_of_the_guest_xyz": "O 0.57 -1.55 -1.12; O 0.94 -0.48 1.75; O -0.64 0.67 -1.89; O -0.87 1.55 1.15; Ge 2.20 -0.21 -0.72; O -2.07 -1.36 0.49; Ge 2.31 0.70 2.04; Ge -2.40 0.40 -2.08; Ge 0.36 -3.17 -0.48; Ge 0.61 0.30 -3.16; O 3.10 0.80 0.49; Ge 0.41 -2.00 2.51; O 2.18 0.34 -2.39; Ge -2.24 2.37 0.31; O -3.04 1.18 -0.65; O 0.53 -3.23 1.28; Ge -0.24 2.37 2.64; O 3.06 -1.74 -0.57"}, "highest_top": {"distance_from_the_lowest_site_Å": 3.1, "film's_bonds_changed_since_then": "none", "neighbours_Å": "O 2.00, O 2.11, O 2.56", "guest's_Bader_charge_e": 0.62, "cell's_moment_μB": 0.0, "highest_filled_level": {"over_the_film's_valence_edge_eV": 1.58, "share_on_the_guest": 0.81}, "lowest_empty_level": {"over_the_film's_valence_edge_eV": 3.03, "share_on_the_guest": 0.69}, "film's_strain_energy_eV": 1.22, "atoms_within_3.6_Å_of_the_guest_xyz": "O -1.78 0.91 0.16; O -0.96 -1.19 1.45; O 0.25 2.08 -1.48; Ge -2.53 -0.67 0.72; Ge -1.28 2.02 1.56; O 1.87 -2.11 0.55; O -0.88 -2.28 -1.69; Ge -0.48 -0.58 3.11; O 0.05 3.05 1.10; O -0.90 1.12 3.04; Ge 0.98 3.29 -0.36; O 1.22 -1.02 3.14"}, "hops": [{"top_eV": 1.36, "neighbours_at_the_top_Å": "O 2.00, O 2.12, Ge 2.30, O 2.33, O 2.40, O 2.54, O 2.54", "next_site_eV": 1.13, "neighbours_there_Å": "O 1.98, O 2.01, O 2.15, Ge 2.27, O 2.29, O 2.38", "guest_moves_Å": 0.3, "film's_largest_move_Å": 1.3, "lesser_sites_passed": 1}, {"top_eV": 1.69, "neighbours_at_the_top_Å": "O 1.94, O 2.19, Ge 2.30, O 2.41, O 2.51", "next_site_eV": 1.14, "neighbours_there_Å": "O 2.02, O 2.14, O 2.16, O 2.21, Ge 2.27", "guest_moves_Å": 1.4, "film's_largest_move_Å": 1.1}, {"top_eV": 2.04, "neighbours_at_the_top_Å": "O 2.00, O 2.11, O 2.56", "next_site_eV": 1.52, "neighbours_there_Å": "O 1.91, O 2.08, O 2.17, Ge 2.33", "guest_moves_Å": 2.5, "film's_largest_move_Å": 1.1, "lesser_sites_passed": 1}, {"top_eV": 1.87, "neighbours_at_the_top_Å": "O 2.00, O 2.12", "next_site_eV": 1.02, "neighbours_there_Å": "O 2.11, O 2.19, O 2.23, O 2.24", "guest_moves_Å": 1.7, "film's_largest_move_Å": 1.3, "lesser_sites_passed": 1}, {"top_eV": 1.48, "neighbours_at_the_top_Å": "O 2.04, O 2.05", "next_site_eV": 1.17, "neighbours_there_Å": "O 2.04, O 2.09, O 2.14", "guest_moves_Å": 3.6, "film's_largest_move_Å": 0.9, "lesser_sites_passed": 3}, {"top_eV": 1.34, "neighbours_at_the_top_Å": "O 2.07, O 2.12", "next_site_eV": 1.1, "neighbours_there_Å": "O 2.06, O 2.09, O 2.10, O 2.31, Ge 2.38", "guest_moves_Å": 5.5, "film's_largest_move_Å": 0.8, "lesser_sites_passed": 6}], "film's_bonds_changed_at_the_end": "none", "lasting_change_in_the_film_eV": 0.0}}, "cell 2": {"search": "258 pulls and 24 bands met 75 sites and 20 converged saddles, in 6,269 force calls, of which the last 3,800 gained little or nothing.", "barrier_eV": {"r²SCAN": 0.77, "r²SCAN+rVV10": 0.8, "PBEsol": 0.88, "HSE06": 0.67, "DD-PBE0": 0.69}, "r²SCAN": {"lowest_site": {"film's_bonds_changed": "none", "neighbours_Å": "O 2.27, O 2.28, O 2.36, O 2.43", "guest's_Bader_charge_e": 0.73, "cell's_moment_μB": 2.0, "guest's_Hirshfeld_moment_μB": 1.79, "highest_filled_level": {"over_the_film's_valence_edge_eV": 2.12, "share_on_the_guest": 0.87}, "film's_strain_energy_eV": 0.44, "atoms_within_3.6_Å_of_the_guest_xyz": "O -1.19 0.57 1.84; O -1.54 1.12 -1.25; O 1.72 1.61 0.02; O 1.47 -0.31 -1.91; O -0.06 -1.78 2.09; Ge 2.46 1.10 -1.51; Ge -0.99 -0.66 3.10; Ge -1.30 2.32 2.07; Ge 0.97 3.23 0.16; Ge -1.93 2.82 -0.78; O 0.27 3.08 1.76; Ge -1.71 0.91 -3.01; O -0.95 -0.58 -3.41"}, "highest_top": {"distance_from_the_lowest_site_Å": 4.8, "film's_bonds_changed_since_then": "none", "neighbours_Å": "O 2.25, O 2.39, O 2.43", "guest's_Bader_charge_e": 0.75, "cell's_moment_μB": 2.0, "guest's_Hirshfeld_moment_μB": 1.85, "highest_filled_level": {"over_the_film's_valence_edge_eV": 1.48, "share_on_the_guest": 0.91}, "film's_strain_energy_eV": 0.48, "atoms_within_3.6_Å_of_the_guest_xyz": "O 1.96 1.07 0.27; O -0.75 -2.03 -1.01; O -1.02 0.30 -2.19; O -0.45 2.91 0.92; Ge -1.92 -1.23 -2.08; Ge 2.60 1.12 -1.38; O 1.38 1.54 -2.56; Ge 0.25 0.47 -3.41; O 0.03 -3.23 1.30; O 3.10 -1.17 1.22; Ge 3.16 0.54 1.51; O 3.01 -0.54 -1.79"}, "hops": [{"top_eV": 0.59, "neighbours_at_the_top_Å": "O 2.25, O 2.25, O 2.65", "next_site_eV": 0.13, "neighbours_there_Å": "O 2.27, O 2.30, O 2.41, O 2.45", "guest_moves_Å": 3.1, "film's_largest_move_Å": 0.5}, {"top_eV": 0.77, "neighbours_at_the_top_Å": "O 2.25, O 2.39, O 2.43", "next_site_eV": 0.44, "neighbours_there_Å": "O 2.19, O 2.20, O 2.54", "guest_moves_Å": 4.1, "film's_largest_move_Å": 0.4, "lesser_sites_passed": 2}, {"top_eV": 0.65, "neighbours_at_the_top_Å": "O 2.30, O 2.41, O 2.58", "next_site_eV": 0.17, "neighbours_there_Å": "O 2.24, O 2.25, O 2.32", "guest_moves_Å": 2.7, "film's_largest_move_Å": 0.2, "lesser_sites_passed": 1}, {"top_eV": 0.31, "neighbours_at_the_top_Å": "O 2.24, O 2.33, O 2.40, O 2.60, O 2.62", "next_site_eV": 0.11, "neighbours_there_Å": "O 2.22, O 2.26, O 2.45, O 2.45", "guest_moves_Å": 1.4, "film's_largest_move_Å": 0.3}, {"top_eV": 0.47, "neighbours_at_the_top_Å": "O 2.17, O 2.18, O 2.34", "next_site_eV": 0.44, "neighbours_there_Å": "O 2.12, O 2.14, O 2.39", "guest_moves_Å": 1.4, "film's_largest_move_Å": 0.4}], "film's_bonds_changed_at_the_end": "none", "lasting_change_in_the_film_eV": 0.0}}}, "run_times": ["further relaxations at one charge, in r²SCAN at the searches' cutoff, in our DFT code, 2 runs (109 atoms): 133 to 166 s each on one H100.", "a stretch of the search for hops, in r²SCAN at the searches' cutoff, in our DFT code, 4 runs (109 atoms): 502 to 3,156 s each on one H100.", "searches for saddles and their ends with a learned potential, and not DFT, 2 runs (109 atoms): 290 to 322 s each on one shared H100.", "saddles from proposed paths, in r²SCAN at the searches' cutoff, in our DFT code (109 atoms): 359 s on one H100.", "bands that could complete a lower chain, in r²SCAN at the searches' cutoff, in our DFT code (109 atoms): 71 s on one H100.", "single points in r²SCAN, with the search for lower states, in our DFT code, 6 runs (108 to 109 atoms): 235 to 2,521 s each on 8 vCPUs (AMD EPYC 9755, Intel Xeon 6975P-C).", "single points in r²SCAN, then r²SCAN+rVV10, then PBEsol, with the search for lower states, in our DFT code, 6 runs (109 atoms): 316 to 3,053 s each on 8 vCPUs (AMD EPYC 9755, Intel Xeon, Intel Xeon Platinum 8488C).", "single points in HSE06, then DD-PBE0, with the search for lower states, in our DFT code, 6 runs (109 atoms): 41 to 103 s each on one H100.", "relaxations of the film with the guest taken out, in r²SCAN at the searches' cutoff, in our DFT code, 2 runs (108 atoms): 192 to 205 s each on 4 vCPUs (AMD EPYC 9755)."]}